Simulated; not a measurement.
{"title": "On fluorinated monoclinic ZrO₂(-111), with 18.0 F per nm², one Zr atom takes 1 OCH₃ in exchange for the surface's halide", "sort": "ligand exchange", "process": "A model of a step in thermal atomic layer etching. Materials and reagents are varied systematically, so this pair needn't be a known or workable etch.", "surface": "fluorinated monoclinic ZrO₂(-111), with 18.0 F per nm². The reacting atom is one of the top Zr atoms, chosen for its bonds to F. As prepared it has 5 F and 3 O as neighbours, of which 1 F is terminal. But the starting surface here is a rebuilt form that a search found, 0.85 eV below the prepared one in r²SCAN+rVV10, in which the Zr atom has already come out onto the surface, 6.4 Å from its site, and has 6 F as neighbours. An O and an F have also traded sites 8 Å from that atom, which gives 0.2 eV of that gain.", "notation": "Each energy is that of its equation's right side less the left, so it's negative where energy is released. What isn't in square brackets is a gas.", "series": [{"series": "On fluorides and fluorinated surfaces, a metal atom takes 1 OCH₃ in exchange for the surface's halide", "what_changes": "the surface", "here": "fluorinated monoclinic ZrO₂(-111), with 18.0 F per nm²"}, {"series": "On fluorinated monoclinic ZrO₂(-111), with 18.0 F per nm², one Zr atom takes 1 of an anionic ligand in exchange for the surface's halide", "what_changes": "the ligand", "here": "OCH₃"}, {"series": "On fluorinated monoclinic ZrO₂(-111), with 18.0 F per nm², one Zr atom takes one OCH₃ after another", "what_changes": "their number", "here": 1}], "method": {"slab": "The slab was cut from the bulk crystal, with 3 trilayers, of which the lowest is held. Some of the top layer's O were each exchanged for two F, at places that were sought with the learned potential PET-MAD and ranked in r²SCAN+rVV10. That layer is an oxyfluoride, with about a quarter of the F below the surface. Its back has the same ending, which is held too. For this record DFT relaxed all but the 48 held atoms of the slab's 132 (Zr₃₆O₄₈F₄₈), in a periodic cell of 11.97 by 12.18 Å at 114° (1.33 nm²) that is 30 Å high.", "dft": "Plane-wave PAW DFT in our DFT code, with a cutoff of 570 eV (around which the plane waves fade out), the Γ point alone, Gaussian smearing of 0.02 eV and a dipole correction. Each gas is one molecule in a box, at the same cutoff. Structures were converged on r²SCAN+rVV10's own forces, to 0.03 eV/Å unless a doubt says otherwise, by our optimiser, in which a learned potential only chooses the next point. Each energy is then a single point with a search for lower electronic states, magnetic ones included. The values in HSE06-D3(BJ), rev-vdW-DF2, RPBE and ωB97M-V are such single points on r²SCAN+rVV10's structures, and not those methods' own minima or saddles. RPBE has no dispersion term, so can put a state that dispersion binds, as it does a large adsorbed molecule, far too high.", "search": "Each changed surface was searched with the potential PET-MAD-S 1.6, learned from r²SCAN without spin, with D3(BJ) added, in 432 to 768 relaxations from random starts, short hot dynamics, ligands placed anew and hops of anions. Only forms in which every ligand is whole and bonded to the reacting atom, and no other metal atom has moved by over 1.6 Å, were counted. Those counts include a deeper search, from new starts and with more moves of anions, for the starting surface, the surface with 1 OCH₃ on its Zr atom and 1 F fewer and the surface without its Zr atom and 4 F. The prepared surface stays the start unless DFT puts another form over 0.1 eV lower. A further search began from a form of the state before that DFT had relaxed. The vacancy was also searched without the limit on moves, which found nothing over 0.1 eV below the given form. More starts were then made from these states' forms and their relatives' (with other ligands, or more or fewer, on this slab or a like one), and most were first relaxed and ranked with a second learned potential. Such a start led DFT to the given form of [the starting surface], [the surface with 1 OCH₃ on its Zr atom and 1 F fewer] and [the surface without its Zr atom and 4 F]. This record's counts and times leave out that ranking, and the starts that weren't kept. Molecules' shapes and spins were searched with the learned potential OrbMol-v2. DFT relaxed the lowest one or few of each, and its own lowest is given. A lower form may exist."}, "known_errors": ["This sort missed our check against the temperatures at which chlorosilanes and TiCl₄ begin to etch fluoride powders, which tests only an order. Over 17 cases, the energy of an atom's whole removal from one flat face in r²SCAN+rVV10 put 28 of 38 like pairs (74%) in the measured order, where the mark was 75% and chance gives 50%. Those cases rest on seven slabs, and no other ligand or sort of surface was tested.", "A search with twice the effort and another seed led DFT to a form of one of the changed surfaces over 0.1 eV lower in 11 of 46 repeated cases (by up to 1.33 eV). Those repeats were made without any deeper search. On halides, slabs with 1.5 to 2.1 times the atoms changed 12 cases' energies by 0.076 eV on average (2.1% of their mean size), and by at most 0.22. VASP, on the same structures and where it found the same total moments, changed 26 cases' energies by 0.035 eV on average (1.3% of their mean size), and by at most 0.18. A finer k-mesh changed 24 cases' energies by 0.007 eV on average (0.2% of their mean size), and by at most 0.08.", "With two or more ligands on the atom, one search alone can miss a far lower form. ", "Molecules and crystals passed our check of the changes between like cases, against measured or tabulated enthalpies, which include the vibrations that these energies lack. r²SCAN+rVV10's mean errors, with their shares of the enthalpies' mean size, were 0.17 eV (5%) for 19 sublimations of halides, 0.10 eV (9%) for 13 gaseous dimers and adducts, 0.31 eV (33%) for 9 gas reactions that each exchange two to four F for Cl (half of it from InF₃ alone) and 0.33 eV (35%) for 4 reactions that form gaseous acetylacetonates. In the first two groups its values mostly lie above the enthalpies. On r²SCAN+rVV10's structures the four shares were 4, 8, 50 and 52% in HSE06-D3(BJ); 11, 10, 39 and 46% in rev-vdW-DF2; 43, 42, 41 and 53% in RPBE; 4, 5, 35 and 24% in ωB97M-V.", "Energies are electronic ones, extrapolated to no smearing, with no zero-point, thermal or entropy terms and no spin–orbit coupling. They hold for this slab and coverage, and the slab's size wasn't varied for this case.", "These are differences between minima. No barrier was calculated, nor any decomposition of the ligands, and each gas is the one written molecule, though some would condense or form larger ones."], "doubts": ["Some of these results are doubtful; see the notes after them."], "values": [{"quantity": "energy to take up the last ligand from its acid", "definition": "[the starting surface] + CH₃OH → [the surface with 1 OCH₃ on its Zr atom and 1 F fewer] + HF", "eV": {"r²SCAN+rVV10": -0.13, "HSE06-D3(BJ)": 0.09, "rev-vdW-DF2": 0.36, "RPBE": 2.57, "ωB97M-V": -0.13}, "agreement": "The 4 methods with dispersion disagree on the sign, and span 0.49 eV, at least twice the size of r²SCAN+rVV10's value. RPBE, without dispersion, has the opposite sign to r²SCAN+rVV10."}, {"quantity": "energy for the atom to leave with its ligands", "definition": "[the surface with 1 OCH₃ on its Zr atom and 1 F fewer] → [the surface without its Zr atom and 4 F] + ZrF₃(OCH₃)", "eV": {"r²SCAN+rVV10": 3.16, "HSE06-D3(BJ)": 2.69, "rev-vdW-DF2": 2.08, "ωB97M-V": 3.19}}, {"quantity": "energy for the atom to leave as its plain halide", "definition": "[the starting surface] → [the surface without its Zr atom and 4 F] + ZrF₄", "eV": {"r²SCAN+rVV10": 2.66, "HSE06-D3(BJ)": 2.46, "rev-vdW-DF2": 2.09, "RPBE": 0.89, "ωB97M-V": 2.71}, "agreement": "The 4 methods with dispersion agree on the sign, and span 0.62 eV, or 23% of r²SCAN+rVV10's value. RPBE, without dispersion, has the same sign as r²SCAN+rVV10."}, {"quantity": "energy of the whole removal from this site", "definition": "[the starting surface] + CH₃OH → [the surface without its Zr atom and 4 F] + ZrF₃(OCH₃) + HF", "eV": {"r²SCAN+rVV10": 3.04, "HSE06-D3(BJ)": 2.79, "rev-vdW-DF2": 2.44, "RPBE": 1.31, "ωB97M-V": 3.06}, "agreement": "The 4 methods with dispersion agree on the sign, and span 0.62 eV, or 20% of r²SCAN+rVV10's value. RPBE, without dispersion, has the same sign as r²SCAN+rVV10."}, {"quantity": "energy to take up the last ligand from another reagent", "definition": "[the starting surface] + Si(CH₃)₃(OCH₃) → [the surface with 1 OCH₃ on its Zr atom and 1 F fewer] + SiF(CH₃)₃", "eV": {"r²SCAN+rVV10": -0.67, "HSE06-D3(BJ)": -0.41, "rev-vdW-DF2": -0.14, "RPBE": 1.96, "ωB97M-V": -0.65}, "agreement": "The 4 methods with dispersion agree on the sign, and span 0.53 eV, or 79% of r²SCAN+rVV10's value. RPBE, without dispersion, has the opposite sign to r²SCAN+rVV10."}, {"quantity": "energy of the whole removal from this site by that reagent", "definition": "[the starting surface] + Si(CH₃)₃(OCH₃) → [the surface without its Zr atom and 4 F] + ZrF₃(OCH₃) + SiF(CH₃)₃", "eV": {"r²SCAN+rVV10": 2.49, "HSE06-D3(BJ)": 2.28, "rev-vdW-DF2": 1.94, "RPBE": 0.69, "ωB97M-V": 2.54}, "agreement": "The 4 methods with dispersion agree on the sign, and span 0.60 eV, or 24% of r²SCAN+rVV10's value. RPBE, without dispersion, has the same sign as r²SCAN+rVV10."}], "notes": ["With 1 OCH₃, 1 of the surface's own O has changed site. That state's energy includes this, on which the methods can differ much.", "With 1 OCH₃, the Zr atom has sunk back towards the slab, which undoes part of the rebuilding."], "states": {"about": "All of these are r²SCAN+rVV10's, unless a key names another method. An atom's number is its place in the cell, and a bonded neighbour is any atom within about 1.3 times the sum of the covalent radii. A slab's gap and edges are those of the whole thin slab at its k-points, surface states and underside included, so they aren't the material's own. Where a molecule has no bound empty level, its LUMO is a state of its box. The dipole is the whole cell's, and is positive where its positive end is on top. Numbers differ from state to state. Positions are those of the reacting atom, its ligands and their bonded neighbours, or of the atoms around a vacancy, with the vacuum along +z.", "each": [{"state": "the starting surface", "formula": "Zr₃₆O₄₈F₄₈", "other_starts_relaxed_by_dft_lie_higher_by_eV": [0.19, 0.33, 0.33, 0.37, 0.37, 0.43, 0.43, 0.85], "bonded_neighbours_Å": {"Zr112": "F128 1.89, F131 1.89, F95 1.90, F124 2.22, F130 2.22, F127 2.24"}, "bonds_that_tie_it_to_the_surface_Å": {"Zr112": [2.22, 2.22, 2.24]}, "bader_charges_e": {"Zr112": 2.82}, "gap_eV": {"r²SCAN+rVV10": 4.6, "HSE06-D3(BJ)": 5.74}, "band_edges_from_the_vacuum_eV": {"r²SCAN+rVV10": {"highest_filled": -9.79, "lowest_empty": -5.18}, "HSE06-D3(BJ)": {"highest_filled": -10.65, "lowest_empty": -4.91}}, "dipole_e_Å": -0.2, "positions_Å": "F95 0.27 -3.77 18.82; Zr112 -0.48 -2.16 18.16; F124 -1.20 -0.70 16.65; F127 0.88 -2.41 16.40; F128 -1.99 -1.82 19.26; F130 -1.85 -3.40 16.92; F131 0.73 -0.84 18.77"}, {"state": "the surface with 1 OCH₃ on its Zr atom and 1 F fewer", "formula": "Zr₃₆CH₃O₄₉F₄₇", "other_starts_relaxed_by_dft_lie_higher_by_eV": [0.33, 0.33, 0.37, 0.58, 0.58, 0.83, 0.84, 0.9, 0.9], "bonded_neighbours_Å": {"Zr112": "F130 1.88, F118 2.16, F102 2.18, F117 2.31, F94 2.43, O109 2.02, O132 2.22, O88 2.23"}, "bonds_that_tie_it_to_the_surface_Å": {"Zr112": [2.02, 2.16, 2.18, 2.23, 2.31, 2.43]}, "ligands'_bonds_to_metal_atoms_Å": ["OCH₃: O132–Zr98 2.50, O132–Zr107 2.19, O132–Zr112 2.22"], "rise_from_its_starting_place_Å": -2.83, "bader_charges_e": {"Zr112": 2.77, "O132": -1.22, "sum over the ligands": -0.59}, "gap_eV": {"r²SCAN+rVV10": 4.28, "HSE06-D3(BJ)": 5.38}, "band_edges_from_the_vacuum_eV": {"r²SCAN+rVV10": {"highest_filled": -9.11, "lowest_empty": -4.83}, "HSE06-D3(BJ)": {"highest_filled": -9.96, "lowest_empty": -4.58}}, "dipole_e_Å": 0.04, "positions_Å": "O88 -2.96 3.78 13.67; F94 -0.31 2.69 13.39; Zr98 -4.22 5.42 14.24; F102 -0.14 4.97 14.36; Zr107 -4.31 2.13 14.65; O109 -2.23 1.70 15.03; Zr112 -1.49 3.56 15.33; F117 -2.32 5.71 15.45; F118 0.34 2.47 15.73; F130 -1.20 3.99 17.14; O132 -3.61 3.73 15.98; C133 -3.95 3.86 17.38; H134 -3.49 4.78 17.76; H135 -5.03 3.91 17.47; H136 -3.57 3.00 17.93"}, {"state": "CH₃OH", "formula": "CH₄O", "bonded_neighbours_Å": {"H1": "O2 0.96"}, "bader_charges_e": {"H1": 0.56, "O2": -1.11}}, {"state": "HF", "formula": "HF", "bonded_neighbours_Å": {"H1": "F2 0.92"}, "bader_charges_e": {"H1": 0.72, "F2": -0.72}}, {"state": "the surface without its Zr atom and 4 F", "formula": "Zr₃₅O₄₈F₄₄", "other_starts_relaxed_by_dft_lie_higher_by_eV": [0.06, 0.09, 0.1, 0.12, 0.15, 1.17, 1.21, 1.3, 1.33, 1.37], "bonded_neighbours_Å": {"F123": "Zr105 1.89", "F126": "Zr111 1.89", "F121": "Zr102 1.89", "Zr105": "F123 1.89, F99 2.23, O92 2.12, O109 2.15, O89 2.19, O86 2.23, O79 2.25", "F124": "Zr106 1.90", "Zr112": "F127 1.88, F117 2.12, F100 2.24, F114 2.41, O85 2.06, O109 2.15, O89 2.16", "Zr106": "F124 1.90, F119 2.19, O88 2.11, O108 2.13, O85 2.16, O91 2.25, O80 2.30"}, "gap_eV": {"r²SCAN+rVV10": 4.55, "HSE06-D3(BJ)": 5.69}, "dipole_e_Å": 0.01, "positions_Å": "Zr105 8.45 9.46 14.56; Zr106 14.61 13.20 14.60; Zr112 11.37 10.92 15.24; F121 5.50 10.90 16.69; F123 8.24 9.57 16.44; F124 14.81 12.93 16.47; F126 4.81 7.33 17.01"}, {"state": "ZrF₃(OCH₃)", "formula": "ZrCH₃OF₃", "bonded_neighbours_Å": {"Zr1": "O5 1.90, F4 1.91, F3 1.91, F2 1.91"}, "bader_charges_e": {"Zr1": 2.71, "F2": -0.71, "F3": -0.7, "F4": -0.7, "O5": -1.23}, "homo_lumo_gap_eV": {"r²SCAN+rVV10": 6.63, "HSE06-D3(BJ)": 7.82}, "positions_Å": "Zr1 7.88 7.59 8.80; F2 6.96 6.05 8.13; F3 7.50 7.82 10.66; F4 9.77 7.37 8.55; O5 7.30 9.13 7.85; C6 6.89 10.28 7.16; H7 7.75 10.81 6.76; H8 6.34 10.94 7.83; H9 6.23 9.99 6.33"}, {"state": "ZrF₄", "formula": "ZrF₄", "bonded_neighbours_Å": {"Zr1": "F5 1.90, F3 1.90, F2 1.90, F4 1.90"}, "bader_charges_e": {"Zr1": 2.75, "F5": -0.69}}, {"state": "Si(CH₃)₃(OCH₃)", "formula": "SiC₄H₁₂O", "bonded_neighbours_Å": {"Si1": "O14 1.65, C6 1.86, C10 1.87, C2 1.87"}, "bader_charges_e": {"Si1": 3.05, "C10": -0.73, "O14": -1.42}}, {"state": "SiF(CH₃)₃", "formula": "SiC₃H₉F", "bonded_neighbours_Å": {"Si1": "F2 1.61, C11 1.86, C3 1.86, C7 1.86"}, "bader_charges_e": {"Si1": 3.06, "F2": -0.88, "C11": -0.75}}]}, "notes_on_the_results": {"doubts": ["In the surface with 1 OCH₃ on its Zr atom and 1 F fewer, 3 atoms that lay over 6 Å from the site have moved by over 0.9 Å, so its energy includes a wider rearrangement, and may depend on the cell."]}, "run_times": ["r²SCAN+rVV10 relaxation in our DFT code, with the learned potential PET-MAD choosing the steps, 40 runs (127 to 136 atoms): 41 to 784 s each on 16 vCPUs (AMD EPYC, AMD EPYC 9755, Intel Xeon).", "r²SCAN+rVV10 single point in our DFT code, with a search for lower electronic states, 40 runs (127 to 136 atoms): 79 to 581 s each on 16 vCPUs (AMD EPYC, AMD EPYC 9755, Intel Xeon).", "search for low forms with the learned potential PET-MAD and D3(BJ), 9 runs (127 to 136 atoms): 774 to 5,855 s each on 16 vCPUs (AMD EPYC, Intel Xeon).", "search for low forms with the learned potential PET-MAD and D3(BJ), 2 runs (132 atoms): 2,909 to 4,368 s each on 32 vCPUs (AMD EPYC, Intel Xeon).", "rev-vdW-DF2 single point in our DFT code, with a search for lower electronic states, 4 runs (127 to 136 atoms): 92 to 159 s each on 16 vCPUs (AMD EPYC 9755).", "RPBE single point in our DFT code, with a search for lower electronic states, 4 runs (127 to 136 atoms): 79 to 123 s each on 16 vCPUs (AMD EPYC 9755).", "HSE06-D3(BJ) single point in our DFT code, with a search for lower electronic states, 4 runs (127 to 136 atoms): 18 to 21 s each on one H100.", "ωB97M-V single point in our DFT code, with a search for lower electronic states, 4 runs (127 to 136 atoms): 46 to 63 s each on one H100.", "search for a molecule's low forms with the learned potential OrbMol-v2, 6 runs (2 to 18 atoms): 9 to 34 s each on 8 vCPUs (AMD EPYC, Intel Xeon).", "r²SCAN+rVV10 relaxation of a molecule in our DFT code, with the learned potential OrbMol-v2 choosing the steps, 6 runs (2 to 18 atoms): 12 to 41 s each on 16 vCPUs (AMD EPYC, Intel Xeon).", "r²SCAN+rVV10 single point of a molecule in our DFT code, with a search for lower electronic states, 6 runs (2 to 18 atoms): 32 to 195 s each on 8 vCPUs (AMD EPYC, Intel Xeon).", "rev-vdW-DF2 single point of a molecule in our DFT code, with a search for lower electronic states, 6 runs (2 to 18 atoms): 18 to 96 s each on 8 vCPUs (AMD EPYC, Intel Xeon).", "RPBE single point of a molecule in our DFT code, with a search for lower electronic states, 6 runs (2 to 18 atoms): 9 to 71 s each on 8 vCPUs (AMD EPYC, Intel Xeon).", "HSE06-D3(BJ) single point of a molecule in our DFT code, with a search for lower electronic states, 3 runs (2 to 14 atoms): 19 to 38 s each on 8 vCPUs (AMD EPYC).", "ωB97M-V single point of a molecule in our DFT code, with a search for lower electronic states, 2 runs (2 to 6 atoms): 66 to 80 s each on 8 vCPUs (AMD EPYC).", "HSE06-D3(BJ) single point of a molecule in our DFT code, with a search for lower electronic states (9 atoms): 92 s on 16 vCPUs (Intel Xeon).", "ωB97M-V single point of a molecule in our DFT code, with a search for lower electronic states (9 atoms): 80 s on 16 vCPUs (AMD EPYC).", "HSE06-D3(BJ) single point of a molecule in our DFT code, with a search for lower electronic states, 2 runs (5 to 18 atoms): 10 to 12 s each on one H200.", "ωB97M-V single point of a molecule in our DFT code, with a search for lower electronic states, 3 runs (5 to 18 atoms): 14 to 20 s each on one H200.", "a run of our DFT code that needed more memory (14 atoms): 55 s on 8 vCPUs (AMD EPYC)."]}